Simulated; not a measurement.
{"formula": "Rb3LaAc2O6", "space_group": "C2/m", "property": "electric field gradients and quadrupole couplings", "method": {"name": "r²SCAN", "program": "dft", "known_error": "In our tests on 74 crystals, 83 quadrupole couplings of various elements lay typically 10% from the measured ones, and within 25% four times in five, though small ones can be far off."}, "notes": ["The gradients are for atoms at rest. Vzz is the tensor's principal value of largest size. A coupling is the size of eQVzz/h, for the isotope's tabulated quadrupole moment Q (Stone, IAEA, INDC(NDS)-0833, 2021). A site's number counts its element's sites in the structure's order.", "We haven't compared a gradient at Ac with measurement, so the known error doesn't cover it.", "The values leave out spin–orbit coupling.", "The remaining notes are on the crystal's structure and ground state.", "The gap in r²SCAN is typically 20 to 30% too narrow, by our tests.", "With spin–orbit coupling a gap in r²SCAN is usually too narrow, so it needn't be nearer the real one than the gap without."], "structure": {"cell": {"a": 6.633, "b": 11.489, "c": 6.928, "beta": 108.59}, "sites": [["Rb", "2a", 0, 0, 0], ["Rb", "4g", 0, 0.3358, 0], ["La", "2d", 0, 0.5, 0.5], ["Ac", "4h", 0, 0.1668, 0.5], ["O", "4i", 0.2361, 0, 0.6853], ["O", "8j", 0.2245, 0.3372, 0.6854]], "relaxed_in": "r²SCAN", "starting_structure": "a calculated one from the Alexandria database"}, "values": {"sites": {"Rb1": {"Vzz_1e21_V_per_m2": -6.92, "asymmetry": 0.01, "isotope": "87Rb", "quadrupole_coupling_size_MHz": 22.3, "highest_NQR_line_MHz": 11.2}, "Rb2": {"Vzz_1e21_V_per_m2": -6.76, "asymmetry": 0.01, "isotope": "87Rb", "quadrupole_coupling_size_MHz": 21.8, "highest_NQR_line_MHz": 10.9}, "La": {"Vzz_1e21_V_per_m2": 17.1, "asymmetry": 0.0, "Vzz_axis": "at 60° to its shortest bond (to O)", "isotope": "139La", "quadrupole_coupling_size_MHz": 85.1, "highest_NQR_line_MHz": 18.2}, "Ac": {"Vzz_1e21_V_per_m2": 46.7, "asymmetry": 0.0}, "O1": {"Vzz_1e21_V_per_m2": 1.02, "asymmetry": 0.15, "isotope": "17O", "quadrupole_coupling_size_MHz": 0.632, "highest_NQR_line_MHz": 0.189}, "O2": {"Vzz_1e21_V_per_m2": 1.09, "asymmetry": 0.17, "isotope": "17O", "quadrupole_coupling_size_MHz": 0.676, "highest_NQR_line_MHz": 0.202}}}, "ground_state": {"method": "r²SCAN", "program": "dft", "energy_above_hull_meV_per_atom": 2, "magnetic_order": "none"}, "run_times": {"this_property": ["r²SCAN single point with electric field gradients (12 atoms, 180 k-points): 37 s on 4 vCPUs (Intel Xeon)."]}}